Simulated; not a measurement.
{"formula": "MnSb2O6", "space_group": "P-31m", "property": "infrared spectrum", "method": {"name": "r²SCAN+U (U = 1.7 eV on Mn), from the harmonic vibrations at Γ and the Born charges, with those charges from Berry phases, and with the electronic permittivity in HSE06", "program": "dft", "known_error": "In our tests of r²SCAN on 200 measured infrared and Raman lines of 41 crystals, half of the frequencies were within 1.6% and nine in ten within 7%, soft ones worst, but no intensity was compared with a measurement; none of those tests was on a magnet."}, "notes": ["In our tests HSE06's electronic permittivity was 5% below the measured one in MnO, and 7 to 25% below PBEsol+U's in four oxides.", "By symmetry, the optical modes are 2A1g + 4Eg, seen in Raman spectra alone; 3A2u + 4Eu, seen in infrared spectra alone; and A1u + 2A2g, seen in neither.", "The lines are at their harmonic, transverse frequencies. Stability away from Γ wasn't calculated. Intensities are areas, averaged over directions and for a mole of the formula as it's written. A relative one has the largest as 100, and is null where symmetry forbids the line. Brackets give the direction of the field that is absorbed. Only the main shares of the kinetic energy are given. A line with no motion named may still stretch bonds.", "The values leave out spin–orbit coupling.", "The remaining notes are on the crystal's structure and ground state.", "A real form can lie above another if it is made at high pressure or temperature. DFT can also misrank two forms, as r²SCAN puts rutile above anatase, and hcp Co above bcc.", "In our tests on oxides of divalent Mn or Ni, the gap in r²SCAN with a U was mostly too narrow, by up to 1.8 eV.", "r²SCAN+U can choose the wrong magnetic order, or give one to a crystal that really has none."], "caution": "The crystal's structure or ground state is in some doubt; see the notes after the results.", "structure": {"cell": {"a": 5.219, "c": 4.66}, "sites": [["Mn", "1a", 0, 0, 0], ["Sb", "2d", "1/3", "2/3", 0.5], ["O", "6k", 0.3576, 0, 0.2698]], "relaxed_in": "r²SCAN+U (U = 1.7 eV on Mn)", "starting_structure": "a measured one from the Crystallography Open Database"}, "values": {"infrared_active_lines": 7, "strongest_line_cm-1": 523, "its_intensity_km_per_mol": 2554, "total_intensity_km_per_mol": 5737, "highest_polar_longitudinal_frequency_cm-1": 709, "lines": [{"frequency_cm-1": 127, "symmetry": "A2g", "relative_intensity": null, "raman_active": false, "kinetic_energy": "Sb 94%"}, {"frequency_cm-1": 159, "symmetry": "A2u (∥ c)", "relative_intensity": 10, "raman_active": false, "kinetic_energy": "Mn 79%, O 16%"}, {"frequency_cm-1": 163, "symmetry": "Eu (⊥ c)", "relative_intensity": 10, "raman_active": false, "kinetic_energy": "Mn 86%"}, {"frequency_cm-1": 263, "symmetry": "Eg", "relative_intensity": null, "raman_active": true, "kinetic_energy": "O 83%, Sb 17%"}, {"frequency_cm-1": 277, "symmetry": "A2u (∥ c)", "relative_intensity": 0, "raman_active": false, "kinetic_energy": "O 85%"}, {"frequency_cm-1": 316, "symmetry": "Eu (⊥ c)", "relative_intensity": 45, "raman_active": false, "kinetic_energy": "O 87%"}, {"frequency_cm-1": 325, "symmetry": "Eg", "relative_intensity": null, "raman_active": true, "kinetic_energy": "Sb 78%, O 22%"}, {"frequency_cm-1": 373, "symmetry": "A1g", "relative_intensity": null, "raman_active": true, "kinetic_energy": "O 100%"}, {"frequency_cm-1": 523, "symmetry": "Eu (⊥ c)", "relative_intensity": 100, "raman_active": false, "kinetic_energy": "O 86%", "motion": "stretches Sb–O"}, {"frequency_cm-1": 524, "symmetry": "Eg", "relative_intensity": null, "raman_active": true, "kinetic_energy": "O 100%", "motion": "stretches Sb–O"}, {"frequency_cm-1": 554, "symmetry": "A2u (∥ c)", "relative_intensity": 41, "raman_active": false, "kinetic_energy": "O 75%, Sb 25%", "motion": "stretches Sb–O"}, {"frequency_cm-1": 561, "symmetry": "Eu (⊥ c)", "relative_intensity": 18, "raman_active": false, "kinetic_energy": "O 99%", "motion": "stretches Sb–O"}, {"frequency_cm-1": 580, "symmetry": "A2g", "relative_intensity": null, "raman_active": false, "kinetic_energy": "O 94%", "motion": "stretches Sb–O"}, {"frequency_cm-1": 645, "symmetry": "Eg", "relative_intensity": null, "raman_active": true, "kinetic_energy": "O 95%", "motion": "stretches Sb–O"}, {"frequency_cm-1": 649, "symmetry": "A1g", "relative_intensity": null, "raman_active": true, "kinetic_energy": "O 100%", "motion": "stretches Sb–O"}, {"frequency_cm-1": 657, "symmetry": "A1u", "relative_intensity": null, "raman_active": false, "kinetic_energy": "O 100%", "motion": "stretches Sb–O"}]}, "ground_state": {"method": "r²SCAN+U", "program": "dft", "energy_above_hull_meV_per_atom": 27, "magnetic_order": "antiferromagnetic"}, "notes_on_the_results": {"notes": ["The Born charges, as means over directions and each element's atoms, are 2.69 for Mn, 4.43 for Sb and −1.92 for O.", "The remaining notes are on the crystal's structure and ground state.", "The crystal lies 27 meV per atom above another structure of this formula, a measured one (COD 1530956) in space group P321.", "In rougher runs, whose k-points may differ, another magnetic order has nearly the lowest one's energy, and a gap in r²SCAN+U that is about 0.3 eV narrower."]}, "run_times": {"this_property": ["r²SCAN+U finite-difference Γ-point phonons with their ground state (18 atoms, 75 k-points, spin-polarised): 2.9 min on 16 vCPUs (AMD EPYC).", "r²SCAN+U single point with Berry-phase polarisation (18 atoms, 144 k-points, spin-polarised): 44 s on 4 vCPUs (AMD EPYC).", "r²SCAN+U single point with Berry-phase polarisation, 6 runs (18 atoms, 144 k-points, spin-polarised): 67 s to 2.5 min each on 16 vCPUs, summing to 9.2 min.", "HSE06 single point (18 atoms, 32 k-points, spin-polarised): 24 s on 16 vCPUs (AMD EPYC).", "HSE06 DFPT permittivity and Born charges with their ground state (18 atoms, 32 k-points, 144-point k-mesh for the field's response in a reduced basis, 18-point k-mesh for the exact exchange in that response, spin-polarised): 31 min on 32 vCPUs (AMD EPYC).", "Together these used 20 vCPU-hours."]}}